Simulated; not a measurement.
{"formula": "Mg5PdAg4", "space_group": "P4/mmm", "property": "Bader charges", "method": {"name": "r²SCAN, with Bader's analysis of the density", "program": "our DFT code", "known_error": "In our tests on over 100 crystals, our DFT code's and VASP's mean charges of an element differed by 0.01 e in the median, and by about 0.3 e at most, in perchlorates, where our DFT code's match a calculation with all the electrons."}, "notes": ["Sites are numbered by element in the order of the structure's list, and are given only where an element's atoms differ by 0.05 e or more.", "A Bader charge is not an oxidation state: in a salt it's usually smaller, and in an alloy it also counts how the atoms share the space.", "Our own script averages the atoms' charges, and gives any maximum of the density on a bond between two like atoms of a non-metal or metalloid to those atoms.", "Electrons between the atoms, as in an electride, count as an atom's unless the density has a maximum there."], "values": {"mean_charges_e": {"Mg": 1.56, "Pd": -1.82, "Ag": -1.49}, "charges_of_unlike_sites_e": {"Ag1": -1.55, "Ag2": -1.44}, "mean_basin_volumes_Å3": {"Mg": 6.1, "Pd": 28.2, "Ag": 29.2}}, "structure": {"cell": {"a": 3.237, "c": 16.768}, "sites": [["Mg", "1a", 0, 0, 0], ["Mg", "2g", 0, 0, 0.2045], ["Mg", "2g", 0, 0, 0.4095], ["Pd", "1d", 0.5, 0.5, 0.5], ["Ag", "2h", 0.5, 0.5, 0.1018], ["Ag", "2h", 0.5, 0.5, 0.3069]], "relaxed_in": "r²SCAN", "starting_structure": "a calculated one from the Alexandria database"}, "ground_state": {"method": "r²SCAN", "program": "our DFT code", "energy_above_hull_meV_per_atom": 1, "magnetic_order": "none"}, "run_times": {"this_property": ["Our DFT code, r²SCAN single point with Bader charges (10 atoms, 484 k-points): 23 s on 4 vCPUs (AMD EPYC)."]}}